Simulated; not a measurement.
{"formula": "FeGe", "space_group": "P6/mmm", "property": "relaxed structure and ground state", "method": {"name": "r²SCAN+rVV10", "program": "dft", "in_general": "The crystal is relaxed with density functional theory in a plane-wave PAW code, using r²SCAN+rVV10, with spin. That is r²SCAN, a meta-GGA functional, with the nonlocal rVV10 term for dispersion forces. DFT starts from a learned potential's guess (PET-MAD or PET-OMat) where that lies near the starting structure, and from the starting structure too where the guess goes far. A few collinear magnetic orders are tried wherever a moment survives, and the relaxation keeps the starting symmetry unless such an order lowers it. All this is at 0 K, for perfectly ordered crystals, without zero-point energy, spin–orbit coupling or a Hubbard U.", "caveats": ["In our tests, without rVV10, r²SCAN made most magnetic metals' net moments too large, a few by over half. A weak moment can be several times too large, and even a large one may not be real.", "r²SCAN puts the magnetic metals Cr, Fe and Co too low in energy beside many of their compounds, so one that has been made can seem unstable, most of all where that element is among its competing phases. In our tests, the formation energies of CoSb, Co₂P, Zr₂Co, HfCo₂, FeGe, FeSi and Cr₃Si lay about 0.1 to 0.2 eV per atom above measured ones, but those of Pt's alloys with Cr or Fe (CrPt₃, FePt, FePt₃ and Fe₃Pt) lay about as far below."]}, "notes": ["r²SCAN puts the magnetic metals Cr, Fe and Co too low in energy beside many of their compounds, so one that has been made can seem unstable, most of all where that element is among its competing phases. In our tests, the formation energies of CoSb, Co₂P, Zr₂Co, HfCo₂, FeGe, FeSi and Cr₃Si lay about 0.1 to 0.2 eV per atom above measured ones, but those of Pt's alloys with Cr or Fe (CrPt₃, FePt, FePt₃ and Fe₃Pt) lay about as far below.", "In our tests, without rVV10, r²SCAN made most magnetic metals' net moments too large, a few by over half. A weak moment can be several times too large, and even a large one may not be real."], "structure": {"cell": {"a": 4.967, "c": 4.071}, "sites": [["Fe", "3f", 0.5, 0, 0], ["Ge", "1a", 0, 0, 0], ["Ge", "2d", "1/3", "2/3", 0.5]], "relaxed_in": "r²SCAN+rVV10", "starting_structure": "a calculated one from the Materials Project", "before_relaxation": {"space_group": "P6/mmm", "cell": {"a": 4.998, "c": 4.116}, "sites": [["Fe", "3f", 0.5, 0, 0], ["Ge", "1a", 0, 0, 0], ["Ge", "2d", "1/3", "2/3", 0.5]]}}, "values": {"volume_Å3_per_atom": 14.5, "density_g_per_cm3": 7.36, "formation_energy_eV_per_atom": -0.007, "cohesive_energy_eV_per_atom": 4.5, "band_gap_eV": 0.0, "magnetic_order": "antiferromagnetic", "net_spin_moment_μB_per_formula_unit": 0.0, "largest_atomic_spin_moment_μB": 2.3}, "notes_on_the_results": {"notes": ["Relaxed FeGe: space group P6/mmm, 6 atoms in the primitive cell, 14.50 Å³ per atom, 7.36 g/cm³", "Neighbours: Fe has 4 Fe at 2.48 Å and 6 Ge (2 at 2.48 and 4 at 2.49 Å). Ge1 has 6 Fe at 2.48 Å. Ge2 has 6 Fe at 2.49 Å and 3 Ge at 2.87 Å.", "Formation energy: −0.007 eV per atom, from ferromagnetic bcc Fe (space group Im-3m) and Ge (space group Fd-3m).", "Magnetism: undecided, since the lowest states are too close to rank with confidence. One has a net moment of 2.2 μB per formula unit, and the results here are for another, which is antiferromagnetic, with no net moment. Spins are parallel out to 2.48 Å, and opposed in all of the Fe–Fe pairs at 4.07 Å and in none at 4.30 Å. The spins form alternating (001) layers, 4.1 Å apart. The moments within atomic spheres, whose radii are about 0.4 of each atom's shortest bond and so grow with it, are Fe ±2.30, Ge1 ±0.14 μB.", "This is the lowest state found from 14 collinear starts. On the structure relaxed from parallel spins, rougher runs with fewer k-points give the states these energies in meV per Fe, by the share of Fe–Fe pairs that are opposed: this order (none at 2.49 Å, all at 4.10 Å and none at 4.31 Å), −6.1; parallel, 0; 1/3 at 2.49 Å, all at 4.10 Å and 2/3 at 4.31 Å, +87; 1/3 at 2.49 Å, none at 4.10 Å and 2/3 at 4.31 Å, +128. With each relaxed and with the full k-points, this state lies 1.8 meV per Fe below parallel spins. The list leaves out further states, from +132 up.", "Band gap (r²SCAN+rVV10): none, so it is a metal. The density of states at the Fermi level, averaged over about 0.1 eV, is 0.66 per eV per atom."]}, "run_times": {"this_calculation": ["r²SCAN+rVV10 single point, 13 runs: from 4 s (6 atoms, 441 k-points, light settings) to 13 s (6 atoms, 1,200 k-points, spin-polarised) on 4 vCPUs (AMD EPYC), summing to 1.8 min.", "r²SCAN+rVV10 single point, 8 runs (12 atoms, spin-polarised): from 7 s (245 k-points, light settings) to 20 s (192 k-points, light settings) on 16 vCPUs, summing to 93 s.", "r²SCAN+rVV10 relaxation, 5 runs (spin-polarised): from 13 s (12 atoms, 320 k-points, 6 steps) to 61 s (12 atoms, 256 k-points, 7 steps) on 16 vCPUs, summing to 2.8 min.", "r²SCAN+rVV10 single point with band energies (12 atoms, 600 k-points, bands at 125 k-points, spin-polarised): 26 s on 16 vCPUs (Intel Xeon).", "Together these used 83 vCPU-minutes."]}}